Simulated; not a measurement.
{"formula": "Na2PtF6", "space_group": "P321", "property": "spin–orbit splittings at the band edges", "method": {"name": "r²SCAN with spin–orbit coupling", "program": "dft", "known_error": "In our tests on 11 semiconductors with no atom heavier than tellurium, r²SCAN's split-off energies were typically 5% under the measured ones (in Carrier and Wei, arXiv:cond-mat/0403409), while its gaps are usually too narrow, and its spin splittings have had only one test against measurement (Sakano et al., arXiv:1205.3005)."}, "notes": ["The bands, and so the gap, were made self-consistent with spin–orbit coupling, with no atom moved.", "Coordinates of k are in the reciprocal axes of the conventional cell.", "The remaining notes are on the crystal's structure and ground state.", "In our tests on compounds of Rh, Ir, Pd, Pt or Au with oxygen or a halogen, the gap in r²SCAN was typically 30 to 50% narrower than HSE06's, which may itself be too wide.", "With spin–orbit coupling a gap in r²SCAN is usually too narrow, so it needn't be nearer the real one than the gap without."], "values": {"r²SCAN_gap_without_the_coupling_eV": 3.32, "r²SCAN_gap_with_the_coupling_eV": 3.11, "valence_top_at": "near k = (0.17, 0.17, 0.5)", "conduction_bottom_at": "H", "valence_spin_splitting_meV": 13, "conduction_spin_splitting_meV": 0}, "structure": {"cell": {"a": 9.301, "c": 5.11}, "sites": [["Na", "3e", 0.3676, 0, 0], ["Na", "3f", 0.7014, 0, 0.5], ["Pt", "1a", 0, 0, 0], ["Pt", "2d", "1/3", "2/3", 0.4967], ["F", "6g", 0.095, 0.2016, 0.2086], ["F", "6g", 0.1348, 0.5849, 0.2821], ["F", "6g", 0.2208, 0.4671, 0.7107]], "relaxed_in": "r²SCAN", "starting_structure": "a calculated one from the Materials Project"}, "ground_state": {"method": "r²SCAN", "program": "dft", "energy_above_hull_meV_per_atom": 0, "magnetic_order": "none"}, "notes_on_the_results": {"notes": ["Without the coupling, neither edge is a threefold level that lies clear of the other bands, so no split-off energy is given.", "Spins at the valence edge: the band's two branches lie 13 meV apart. The edge is a valley away from the k-points at which time reversal makes them meet, so it has no linear coefficient.", "Spins at the conduction edge: the band's two branches lie within 1 meV of each other. The edge is a valley away from the k-points at which time reversal makes them meet, so it has no linear coefficient."]}, "run_times": {"this_property": ["r²SCAN+SOC single point with band energies (27 atoms, 36 k-points, with a search for the band edges over many further k-points): 92 s on 16 vCPUs (AMD EPYC)."]}}